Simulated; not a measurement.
{"formula": "TlNiPuS3", "space_group": "Cmcm", "property": "Bader charges", "method": {"name": "r²SCAN, with Bader's analysis of the density", "program": "our DFT code", "known_error": "In our tests on over 100 crystals, our DFT code's and VASP's mean charges of an element differed by 0.01 e in the median, and by about 0.3 e at most, in perchlorates, where our DFT code's match a calculation with all the electrons."}, "notes": ["A Bader charge is not an oxidation state: in a salt it's usually smaller, and in an alloy it also counts how the atoms share the space.", "Our own script averages the atoms' charges, and gives any maximum of the density on a bond between two like atoms of a non-metal or metalloid to those atoms.", "Electrons between the atoms, as in an electride, count as an atom's unless the density has a maximum there.", "The values leave out spin–orbit coupling.", "The remaining notes are on the crystal's structure and ground state.", "A partly filled 5f shell has several states in r²SCAN, and a calculation can end in one that is up to 0.1 eV per atom above the lowest, with another gap and another ranking of the magnetic orders.", "r²SCAN puts the filled 5f levels of plutonium too high and the empty ones too low, which can close a gap, and then makes its magnetic order unreliable.", "The ground state's two gaps alone don't show whether spin–orbit coupling has inverted the bands.", "Without a U, r²SCAN can turn an insulating sulfide or selenide with moments into a metal, as r²SCAN did GaV₄S₈ in our tests, though most such metals had no gap in HSE06 either.", "r²SCAN can give a metal moments that are too large, or that the real one lacks, and can choose the wrong order."], "caution": "The crystal's structure or ground state is in some doubt; see the notes after the results.", "structure": {"cell": {"a": 3.942, "b": 13.886, "c": 10.379}, "sites": [["Tl", "4c", 0, 0.2546, 0.25], ["Ni", "4c", 0, 0.537, 0.25], ["Pu", "4a", 0, 0, 0], ["S", "4c", 0, 0.9491, 0.25], ["S", "8f", 0, 0.3759, 0.5664]], "relaxed_in": "r²SCAN", "starting_structure": "a calculated one from the Alexandria database"}, "values": {"mean_charges_e": {"Tl": 0.67, "Ni": 0.53, "Pu": 1.85, "S": -1.02}, "mean_basin_volumes_Å3": {"Tl": 30.0, "Ni": 12.6, "Pu": 18.8, "S": 26.9}}, "ground_state": {"method": "r²SCAN", "program": "our DFT code", "energy_above_hull_meV_per_atom": 19, "magnetic_order": "ferrimagnetic"}, "notes_on_the_results": {"notes": ["The remaining notes are on the crystal's structure and ground state.", "The ground state's moments on plutonium are the spins alone, without the orbital moments that spin–orbit coupling brings. The real moments on plutonium, and their order, may be quite different, or they may vanish."]}, "run_times": {"this_property": ["Our DFT code, r²SCAN single point with Bader charges (12 atoms, 320 k-points, spin-polarised): 97 s on 16 vCPUs (Intel Xeon)."]}}